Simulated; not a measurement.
{"formula": "Cs2NpO2Se2", "space_group": "C2/m", "property": "relaxed structure and formation energy", "method": {"name": "r²SCAN+rVV10", "program": "dft", "known_error": "On compounds of Pa to Cm in our tests, with or without rVV10, it missed over 50 measured formation enthalpies by 0.07 to 0.08 eV per atom and 147 volumes by 2.2% on average."}, "notes": ["A learned potential took the relaxation's first steps, and DFT finished it. No distortion of lower symmetry was looked for, except any that an order of spins or orbitals brings, so the crystal may be unstable against one.", "The values with spin–orbit coupling rest on a further run, with no atom moved and the spins started along c. All the others leave it out. With Pa to Cm we haven't tested the coupling's effect on the formation energy against measurement, and it can differ much between functionals and between programs.", "The hull is built from a list of measured and predicted phases of these elements, in the same method. Most of those were relaxed by a learned potential and then loosely by DFT, which in a few left the potential's cell as it was.", "In our tests the cohesive energies of Th to Cm missed by up to 1 eV per atom.", "Our list of phases has no other structure of this formula, so none was compared.", "A partly filled 5f shell has several states in r²SCAN, and a calculation can end in one that is up to 0.1 eV per atom above the lowest, with another gap and another ranking of the magnetic orders.", "The moments on neptunium are the spins alone, without the orbital moment, which opposes the spin and is usually as large or larger. The real moments on neptunium, and their order, may be quite different, or they may vanish.", "Neptunium has no stable isotope, so this crystal is radioactive.", "With spin–orbit coupling a gap in r²SCAN+rVV10 is usually too narrow, so it needn't be nearer the real one than the gap without.", "r²SCAN+rVV10 can choose the wrong magnetic order, or give one to a crystal that really has none."], "structure": {"cell": {"a": 13.637, "b": 4.269, "c": 7.991, "beta": 119.77}, "sites": [["Cs", "4i", 0.1793, 0, 0.7007], ["Np", "2a", 0, 0, 0], ["O", "4i", 0.1467, 0, 0.0637], ["Se", "4i", 0.4594, 0, 0.7385]], "relaxed_in": "r²SCAN+rVV10", "before_relaxation": {"source": "a calculated one from the Alexandria database", "space_group": "C2/m", "cell": {"a": 13.979, "b": 4.32, "c": 8.174, "beta": 119.63}, "sites": [["Cs", "4i", 0.1808, 0, 0.7015], ["Np", "2a", 0, 0, 0], ["O", "4i", 0.1458, 0, 0.0635], ["Se", "4i", 0.4599, 0, 0.7434]]}}, "values": {"formation_energy_eV_per_atom": -2.156, "energy_above_hull_meV_per_atom": 105, "cohesive_energy_eV_per_atom": 4.67, "band_gap_eV": 1.0, "gap_is_direct": true, "least_direct_gap_eV": 1.0, "density_g_per_cm3": 5.7, "volume_Å3_per_atom": 28.85, "magnetic_order": "antiferromagnetic", "kind_of_order_is_decided_in_this_method": true, "net_moment_μB_per_formula_unit": 0.0, "formation_energy_with_spin_orbit_eV_per_atom": -2.178, "band_gap_with_spin_orbit_eV": 0.82, "dimensions_of_bonding": 3, "is_polar": false, "nearest_neighbours_Å": {"Np–O": 1.8, "Np–Se": 2.84, "Cs–O": 3.05}, "neighbours": {"Cs": "3 O (2 at 3.05 and 1 at 3.15 Å) and 5 Se (1 at 3.68, 2 at 3.72 and 2 at 3.81 Å)", "Np": "2 O at 1.80 Å (180° apart) and 4 Se at 2.84 Å [NpO₂Se₄ octahedron, uneven bonds, angles 83 to 97°]", "O": "1 Np at 1.80 Å and 3 Cs (2 at 3.05 and 1 at 3.15 Å)", "Se": "2 Np at 2.84 Å (97° apart) and 5 Cs (1 at 3.68, 2 at 3.72 and 2 at 3.81 Å)"}, "lowest_mixture_of_other_formulas": [{"formula": "Cs2Se2", "space_group": "Pbam", "share_of_atoms": 0.571, "formation_energy_eV_per_atom": -1.179, "structure_is_by_analogy": true}, {"formula": "NpO2", "space_group": "Fm-3m", "share_of_atoms": 0.429, "formation_energy_eV_per_atom": -3.705, "structure_is_from": "the Materials Project"}], "energy_above_that_mixture_meV_per_atom": 105}, "notes_on_the_results": {"notes": ["Through its 2 O and 4 Se, Np shares edges with 2 Np. That count leaves out Cs.", "The formation energy is relative to bcc Cs, α-Np, O₂ molecules and trigonal Se.", "Its gap is called direct or indirect in the zone of the magnetic cell, which is twice as large as the crystal's primitive cell and folds its bands. r²SCAN puts the filled 5f levels of neptunium too high and the empty ones too low, so the real gap may be much wider than r²SCAN's."]}, "run_times": {"relaxation_and_ground_state": ["The learned potential PET-OMat, first guess at the structure, which DFT may not use (7 atoms): 9 s on 4 vCPUs (AMD EPYC).", "r²SCAN+rVV10 single point, 6 runs (7 atoms): from 14 s (72 k-points, light settings) to 55 s (48 k-points, spin-polarised) on 4 vCPUs (Intel Xeon), summing to 3.8 min.", "r²SCAN+rVV10 single point, 13 runs (spin-polarised): from 15 s (7 atoms, 200 k-points) to 68 s (14 atoms, 36 k-points, light settings) on 16 vCPUs, summing to 6.4 min.", "r²SCAN+rVV10 relaxation (7 atoms, 108 k-points, spin-polarised, 5 steps): 78 s on 16 vCPUs (Intel Xeon).", "r²SCAN+rVV10 single point with band energies, 3 runs (14 atoms, spin-polarised): from 36 s (18 k-points, bands at 12 k-points) to 2.3 min (144 k-points, bands at 126 k-points) on 16 vCPUs (Intel Xeon), summing to 4.3 min.", "r²SCAN+rVV10+SOC single point with band energies, 2 runs (14 atoms, 18 k-points): 3.2 min (bands at 12 k-points) and 19 min (with a search for the band edges over many further k-points) on 16 vCPUs (Intel Xeon).", "Together these used 9.4 vCPU-hours."]}}